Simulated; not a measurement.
{"formula": "GdHoCu2O2S2", "space_group": "P4mm", "property": "effective masses", "method": {"name": "r²SCAN without spin–orbit coupling or phonons, as the bare bands' conductivity masses, averaged over each edge's carriers at 300 K", "program": "Our DFT code and BoltzTraP2 26.3.1", "known_error": "We have no test on magnets, whose masses depend strongly on the functional."}, "notes": ["A carrier's mass is the harmonic mean over directions.", "The distance to the next band is the least at one k-point, among the states within 0.1 eV of the edge.", "Spin–orbit coupling on its heavy atoms can change the masses markedly.", "Real 4f levels, which are left out, can lie within the gap, and then take the place of a band edge.", "The moments are held in their order, which a real crystal may have lost at 300 K. Another order, even of nearly the same energy, can halve or double a heavy mass.", "The remaining notes are on the crystal's structure and ground state.", "Ho is calculated as trivalent, with its 4f electrons held in the core, so their moment and levels are left out. Its PAW file is pslibrary's, regenerated with an added f projector that was set by agreement with VASP.", "The gap in r²SCAN is typically 20 to 30% too narrow, by our tests.", "r²SCAN can choose the wrong magnetic order, or give one to a crystal that really has none."], "values": {"electron_mass_mₑ": 0.37, "electron_masses_by_direction_mₑ": {"in the ab plane": 0.32, "along c": 0.58}, "electron_density_of_states_mass_mₑ": 0.37, "effective_density_of_conduction_states_at_300_K_per_cm3": 5.6e+18, "distance_to_the_next_conduction_band_of_its_spin_eV": 0.49, "hole_mass_mₑ": 1.2, "hole_masses_by_direction_mₑ": {"in the ab plane": 0.89, "along c": 3.8}, "hole_density_of_states_mass_mₑ": 2.7, "effective_density_of_valence_states_at_300_K_per_cm3": 1.1e+20, "distance_to_the_next_valence_band_of_its_spin_eV": 0.0}, "structure": {"cell": {"a": 3.813, "c": 8.349}, "sites": [["Gd", "1a", 0, 0, 0], ["Ho", "1b", 0.5, 0.5, 0.277], ["Cu", "2c", 0.5, 0, 0.6379], ["O", "2c", 0.5, 0, 0.1442], ["S", "1a", 0, 0, 0.4665], ["S", "1b", 0.5, 0.5, 0.813]], "relaxed_in": "r²SCAN", "starting_structure": "a calculated one from the Open Quantum Materials Database"}, "ground_state": {"method": "r²SCAN", "program": "our DFT code", "energy_above_hull_meV_per_atom": 28, "magnetic_order_without_the_4f_moments_of_Ho": "antiferromagnetic"}, "notes_on_the_results": {"notes": ["Two bands of one spin meet at the valence top, to within 5 meV.", "The magnetic cell is twice as large as the crystal's primitive cell. That folds the bands, so the next band can be the same one, brought from another wavevector."]}, "run_times": {"this_property": ["Our DFT code, r²SCAN single point with band energies, 6 runs (16 atoms, 150 k-points, spin-polarised): from 15 s (bands at 32 k-points) to 1.7 min (bands at 145 k-points) on 16 vCPUs, summing to 5.7 min.", "Our DFT code, r²SCAN single point with band energies (16 atoms, 150 k-points, bands at 1 k-point, spin-polarised): 91 s on 4 vCPUs (Intel Xeon).", "BoltzTraP2, band interpolation and Boltzmann transport (16 atoms, 6 bands, 456 irreducible k-points): 14 s on 4 vCPUs (AMD EPYC).", "Together these used 98 vCPU-minutes."]}}